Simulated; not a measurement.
{"formula": "Rb5CmO4", "space_group": "Pmmn", "property": "relaxed structure and formation energy", "method": {"name": "r²SCAN+rVV10", "program": "dft", "known_error": "On compounds of Pa to Cm in our tests, with or without rVV10, it missed over 50 measured formation enthalpies by 0.07 to 0.08 eV per atom and 147 volumes by 2.2% on average."}, "notes": ["DFT took every step of the relaxation. No distortion of lower symmetry was looked for, except any that an order of spins or orbitals brings, so the crystal may be unstable against one.", "The values with spin–orbit coupling rest on a further run, with no atom moved and the spins started along c. All the others leave it out. With Pa to Cm we haven't tested the coupling's effect on the formation energy against measurement, and it can differ much between functionals and between programs.", "The hull is built from a list of measured and predicted phases of these elements, in the same method. Most of those were relaxed by a learned potential and then loosely by DFT, which in a few left the potential's cell as it was.", "In our tests the cohesive energies of Th to Cm missed by up to 1 eV per atom.", "The density takes Cm's mass number as 247.", "A label such as Rb1 counts that element's sites, in the structure's order.", "The formation energy is relative to bcc Rb, antiferromagnetic distorted double hcp Cm and O₂ molecules.", "Our list of phases has no other structure of this formula, so none was compared.", "Nearly all the compounds of Cm from which the hull is built are copies of like elements' compounds, so a missing competing phase is likelier than usual.", "Curium has no stable isotope, so this crystal is radioactive.", "The gap in r²SCAN+rVV10 is typically 20 to 30% too narrow, by our tests.", "With spin–orbit coupling a gap in r²SCAN+rVV10 is usually too narrow, so it needn't be nearer the real one than the gap without.", "r²SCAN+rVV10 can choose the wrong magnetic order, or give one to a crystal that really has none."], "caution": "Some of these results are doubtful; see the notes after them.", "values": {"formation_energy_eV_per_atom": -1.786, "energy_above_hull_meV_per_atom": 0, "cohesive_energy_eV_per_atom": 3.75, "band_gap_eV": 1.26, "gap_is_direct": false, "least_direct_gap_eV": 1.33, "density_g_per_cm3": 4.9, "volume_Å3_per_atom": 25.0, "magnetic_order": "antiferromagnetic", "kind_of_order_is_decided_in_this_method": false, "net_moment_μB_per_formula_unit": 0.0, "formation_energy_with_spin_orbit_eV_per_atom": -1.789, "band_gap_with_spin_orbit_eV": 0.81, "dimensions_of_bonding": 3, "is_polar": false, "nearest_neighbours_Å": {"Cm–O": 2.21, "Rb–O": 2.78}, "neighbours": {"Rb1": "4 O (2 at 2.78 and 2 at 2.94 Å) [RbO₄ tetrahedron, angles 104 to 126°]", "Rb2": "4 O (1 at 2.78, 2 at 2.85 and 1 at 2.95 Å) [RbO₄, with angles of 75 to 130°]", "Cm": "4 O (2 at 2.21 and 2 at 2.22 Å) [CmO₄ tetrahedron, angles 106 to 116°]", "O1": "1 Cm at 2.22 Å and 5 Rb (2 at 2.78, 2 at 2.85 and 1 at 2.94 Å)", "O2": "1 Cm at 2.21 Å and 5 Rb (1 at 2.78, 2 at 2.85 and 2 at 2.95 Å)"}, "shortest_distances_of_other_pairs_Å": {"Rb–Rb": 3.35, "Rb–Cm": 3.6}, "lowest_mixture_of_other_formulas": [{"formula": "Rb2O", "space_group": "Fm-3m", "share_of_atoms": 0.6, "formation_energy_eV_per_atom": -1.123, "structure_is_from": "the Materials Project"}, {"formula": "RbCmO2", "space_group": "P6_3/mmc", "share_of_atoms": 0.4, "formation_energy_eV_per_atom": -2.778, "structure_is_by_analogy": true}], "energy_above_that_mixture_meV_per_atom": -1}, "structure": {"origin_choice": 2, "cell": {"a": 8.479, "b": 8.99, "c": 6.56}, "sites": [["Rb", "2a", 0.25, 0.25, 0.1692], ["Rb", "8g", 0.0145, 0.5614, 0.2598], ["Cm", "2b", 0.25, 0.75, 0.7858], ["O", "4e", 0.25, 0.5413, 0.967], ["O", "4f", 0.5292, 0.25, 0.3922]], "relaxed_in": "r²SCAN+rVV10", "before_relaxation": {"source": "a guess, made by putting other elements into another crystal's structure, with its cell estimated from like compounds, by learned potentials and a fit to DFT's volumes", "space_group": "Pmmn", "origin_choice": 2, "cell": {"a": 8.604, "b": 9.165, "c": 6.64}, "sites": [["Rb", "2a", 0.25, 0.25, 0.1784], ["Rb", "8g", 0.0129, 0.561, 0.2578], ["Cm", "2b", 0.25, 0.75, 0.7847], ["O", "4e", 0.25, 0.5441, 0.9661], ["O", "4f", 0.5307, 0.25, 0.3922]]}}, "notes_on_the_results": {"notes": ["The lowest orders that were compared lie within 1 meV per magnetic atom of each other, so in this method the crystal would order only below about 10 K, if at all, unless other pairs of spins couple more strongly.", "The relaxed crystal is itself among the listed phases, one built by analogy with a form of Rb₅SmO₄.", "The magnetic order is undecided, since the lowest states are too close to rank with confidence.", "The band gap is indirect, from the zone-boundary point k = (0, 0.5, 0.5) to Γ. The least direct gap lies at Γ. Here k is in the reciprocal axes of the conventional cell."]}, "run_times": {"relaxation_and_ground_state": ["r²SCAN+rVV10 single point, 4 runs (20 atoms, 24 k-points, spin-polarised): from 61 s (light settings) to 2.0 min on 4 vCPUs (Intel Xeon), summing to 5.1 min.", "r²SCAN+rVV10 single point, 7 runs (spin-polarised): from 27 s (20 atoms, 32 k-points, light settings) to 82 s (40 atoms, 16 k-points, light settings) on 16 vCPUs (Intel Xeon), summing to 6.3 min.", "r²SCAN+rVV10 relaxation (20 atoms, 24 k-points, spin-polarised, 6 steps): 3.0 min on 16 vCPUs (Intel Xeon).", "r²SCAN+rVV10 single point with band energies, 3 runs (20 atoms, spin-polarised): from 66 s (3×3×3 k-mesh, bands at 13 k-points) to 73 s (72 k-points, bands at 18 k-points) on 16 vCPUs (Intel Xeon), summing to 3.5 min.", "r²SCAN+rVV10+SOC single point with band energies, 2 runs (20 atoms, 3×3×3 k-mesh): 3.2 min (bands at 13 k-points) and 43 min (with a search for the band edges over many further k-points) on 16 vCPUs (Intel Xeon).", "Together these used 16 vCPU-hours."]}}